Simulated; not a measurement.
{"material": "amorphous Al₅₀B₅₀ oxynitride with 23% N", "family": "silicate glasses and oxynitrides", "design": {"base": "Al", "second": "B", "second_percent": 50, "third": null, "third_percent": 0, "fourth": null, "fourth_percent": 0, "nitrogen": 23}, "nominal_atomic_percent": {"Al": 21.32, "B": 21.32, "N": 13.19, "O": 44.17}, "method": "One cell of this glass, which learned potentials quenched from the melt and DFT then relaxed. One cell's values scatter about the glass's. Springs kept the hot anions from pairing. So fast a quench leaves more disorder than a real glass has, and the composition may really crystallise or unmix. VASP then calculated the cells in r²SCAN+rVV10 at one k-point, without spin. A cell counts as relaxed if no force is over 0.15 eV/Å. A learned potential proposes how the ions follow a strain or a field, and directions in which it slides are pinned. That can leave one cell's modulus a fifth too high. The moduli are Voigt's averages, an upper bound. Neighbours are counted within 1.32 times the cation's usual distance to its three nearest anions, and their means are over the cations. The mean bond length averages each kind of bond's median. The formation energy is from the elements' crystals and molecules, whose runs had their own cutoff and k-meshes, with no correction. The electrons' responses are plain r²SCAN's. The spectrum is of independent electrons on a finer mesh, with the empty bands raised by HSE06's shift. Tauc's line is fitted where α is 30,000 to 200,000 per cm, and no gap is given where it ends well below the cells' lowest transitions. The index is at 633 nm, from ε∞ in a finite field, with that spectrum's dispersion.", "check_against_measurements": {"summary": "Against measurements on dense films and bulk glasses of oxides and oxynitrides, this method's mean error, and its root-mean-square error in a change, were: density 1% low and 5% (45 cases); Young's modulus 18% low and 21% (29 cases); index 1% high and 3% (34 cases); dielectric constant κ 3% low and 37% (76 cases); Tauc gap 13% low and 23% (31 cases, and 1 with no value). Over amorphous materials of all sorts, they were 1% high and 2% for 50 bond lengths, and 1% high and 13% for 53 coordination numbers. No formation energy or thermal conductivity was compared.", "properties": {"density": {"bar": "met", "least_change_taken_as_resolved": "12%"}, "Young's modulus": {"bar": "missed, with an error in a change of 21% (23% among films), against a bar of 11% and 64% for predicting no change", "least_change_taken_as_resolved": "26%"}, "refractive index": {"bar": "missed, with an error in a change of 4.1% among films, against a bar of 3.5% and 19% for predicting no change", "least_change_taken_as_resolved": "7%"}, "dielectric constant κ": {"bar": "missed, with an error in a change of 37% (45% among films), against a bar of 15% and 90% for predicting no change", "least_change_taken_as_resolved": "57%"}, "Tauc gap": {"bar": "missed, with an error in a change of 23%, against a bar of 9% and 39% for predicting no change", "least_change_taken_as_resolved": "26%"}, "mean bond length": {"bar": "missed, with an error in a change of 2.7% among films, against a bar of 2% and 22% for predicting no change", "least_change_taken_as_resolved": "4%"}, "mean coordination number": {"bar": "missed, with an error in a change of 13% (15% among films), against a bar of 10% and 69% for predicting no change", "least_change_taken_as_resolved": "17%"}}}, "atoms_in_the_cell": {"Al": 22, "B": 22, "N": 14, "O": 45}, "density_g_per_cm3": 2.36, "youngs_modulus_gpa": 90.469, "mean_coordination": 3.614, "mean_bond_length_angstrom": 1.654, "formation_energy_ev_per_atom": -2.378, "static_dielectric_constant": 5.484, "refractive_index": 1.631, "tauc_gap_ev": 5.858, "bulk_modulus_gpa": 75.573, "shear_modulus_gpa": 34.783, "electronic_dielectric_constant": 2.613, "hse06_gap_between_levels_at_gamma_ev": 4.817, "failures": [], "structure_from_the_learned_potential": {"cubic_cell_side_angstrom": 10.698, "positions_angstrom": {"Al": [[2.46, 3.215, 1.709], [0.105, 10.439, 0.429], [9.379, 1.764, 5.548], [10.159, 10.334, 3.545], [4.241, 2.051, 3.918], [2.6, 0.168, 2.052], [2.501, 0.299, 9.269], [1.749, 8.087, 3.411], [7.07, 6.139, 10.066], [7.274, 3.28, 0.47], [5.215, 7.758, 0.742], [1.243, 2.976, 9.388], [1.102, 2.501, 4.104], [5.712, 8.374, 6.063], [8.852, 0.248, 8.463], [0.356, 6.955, 6.55], [9.892, 7.765, 9.516], [2.741, 8.004, 7.908], [1.286, 6.104, 9.452], [7.304, 10.25, 3.897], [9.662, 4.645, 9.43], [2.163, 8.898, 0.138]], "B": [[5.49, 5.472, 5.167], [6.508, 1.079, 9.902], [6.932, 2.073, 5.323], [8.479, 0.847, 1.663], [0.419, 1.207, 7.635], [8.191, 3.716, 7.073], [3.376, 3.927, 5.609], [4.779, 10.168, 10.153], [10.245, 4.605, 5.377], [7.854, 8.306, 8.218], [4.766, 10.152, 4.013], [7.106, 5.657, 2.007], [1.508, 5.282, 2.72], [9.742, 8.588, 4.843], [6.479, 10.125, 1.271], [5.287, 3.808, 2.129], [7.882, 5.282, 4.287], [4.529, 6.105, 8.969], [3.063, 8.237, 5.668], [3.527, 5.115, 7.692], [2.922, 6.372, 1.103], [9.499, 1.93, 10.535]], "N": [[3.962, 0.293, 3.344], [5.376, 6.738, 9.826], [8.63, 2.07, 0.923], [9.913, 0.948, 7.134], [3.062, 6.27, 8.506], [7.77, 2.794, 6.257], [6.083, 10.536, 10.626], [1.887, 0.131, 0.307], [4.187, 3.161, 2.435], [1.535, 1.519, 8.279], [7.337, 0.206, 2.155], [5.77, 9.623, 4.713], [8.797, 9.399, 4.258], [6.461, 4.341, 1.787]], "O": [[10.132, 2.948, 9.897], [9.82, 0.149, 1.871], [0.085, 8.774, 10.663], [6.68, 4.898, 4.798], [7.935, 5.872, 3.057], [7.357, 0.971, 8.831], [4.834, 5.001, 8.103], [4.037, 6.799, 1.652], [2.177, 9.228, 8.953], [2.053, 9.106, 2.044], [8.122, 7.198, 9.064], [0.475, 5.366, 5.937], [3.2, 8.311, 4.369], [1.861, 1.706, 2.631], [0.806, 4.551, 8.806], [6.022, 8.947, 1.76], [5.65, 2.141, 4.965], [10.256, 6.127, 10.24], [4.368, 4.639, 5.016], [2.263, 3.025, 0.03], [2.173, 7.029, 0.133], [4.081, 9.082, 0.044], [9.712, 7.765, 5.886], [7.817, 1.137, 4.734], [7.967, 4.607, 10.188], [10.657, 1.087, 4.372], [9.798, 0.653, 9.988], [8.918, 9.178, 8.509], [10.493, 3.234, 5.241], [0.387, 8.915, 4.172], [1.224, 6.443, 3.276], [1.914, 7.79, 6.302], [1.193, 3.995, 3.045], [6.127, 2.295, 10.364], [6.992, 6.637, 1.074], [5.424, 6.73, 5.578], [2.893, 4.28, 6.834], [2.321, 5.19, 1.568], [8.864, 4.508, 7.797], [3.98, 8.596, 6.672], [4.221, 0.25, 9.195], [9.038, 5.071, 4.942], [0.458, 7.265, 8.284], [6.874, 8.494, 7.358], [2.838, 2.806, 4.932]]}}, "structure_relaxed_by_dft": {"cubic_cell_side_angstrom": 10.713, "positions_angstrom": {"Al": [[2.458, 3.214, 1.711], [0.102, 10.453, 0.432], [9.404, 1.768, 5.552], [10.186, 10.348, 3.553], [4.258, 2.046, 3.918], [2.59, 0.165, 2.052], [2.508, 0.302, 9.287], [1.75, 8.104, 3.423], [7.084, 6.155, 10.075], [7.281, 3.289, 0.47], [5.223, 7.765, 0.74], [1.235, 2.982, 9.399], [1.111, 2.498, 4.108], [5.716, 8.393, 6.066], [8.869, 0.243, 8.477], [0.362, 6.967, 6.564], [9.911, 7.777, 9.533], [2.743, 8.018, 7.924], [1.287, 6.113, 9.468], [7.32, 10.278, 3.909], [9.674, 4.653, 9.44], [2.163, 8.911, 0.141]], "B": [[5.482, 5.491, 5.182], [6.518, 1.068, 9.914], [6.951, 2.083, 5.32], [8.487, 0.848, 1.664], [0.423, 1.203, 7.641], [8.198, 3.704, 7.098], [3.382, 3.929, 5.612], [4.789, 10.176, 10.178], [10.26, 4.611, 5.381], [7.866, 8.312, 8.221], [4.765, 10.152, 4.001], [7.092, 5.677, 2.028], [1.516, 5.286, 2.725], [9.752, 8.607, 4.863], [6.488, 10.134, 1.272], [5.29, 3.812, 2.133], [7.877, 5.298, 4.325], [4.555, 6.137, 8.966], [3.074, 8.246, 5.68], [3.549, 5.124, 7.693], [2.923, 6.378, 1.099], [9.509, 1.936, 10.55]], "N": [[3.969, 0.289, 3.327], [5.395, 6.768, 9.827], [8.638, 2.069, 0.923], [9.929, 0.942, 7.142], [3.073, 6.276, 8.512], [7.781, 2.781, 6.276], [6.103, 10.535, 10.634], [1.885, 0.126, 0.306], [4.187, 3.162, 2.432], [1.537, 1.52, 8.293], [7.351, 0.198, 2.156], [5.779, 9.649, 4.719], [8.814, 9.428, 4.287], [6.474, 4.344, 1.8]], "O": [[10.141, 2.958, 9.912], [9.836, 0.151, 1.88], [0.091, 8.792, 10.667], [6.69, 4.911, 4.873], [7.883, 5.919, 3.102], [7.373, 0.965, 8.842], [4.868, 5.039, 8.087], [4.042, 6.802, 1.648], [2.192, 9.248, 8.967], [2.036, 9.119, 2.049], [8.141, 7.202, 9.071], [0.471, 5.381, 5.947], [3.2, 8.348, 4.38], [1.86, 1.705, 2.629], [0.808, 4.561, 8.821], [6.023, 8.953, 1.759], [5.666, 2.15, 4.957], [10.268, 6.137, 10.25], [4.361, 4.66, 5.013], [2.246, 3.021, 0.032], [2.172, 7.041, 0.127], [4.081, 9.087, 0.052], [9.733, 7.784, 5.909], [7.851, 1.163, 4.705], [7.978, 4.618, 10.205], [10.686, 1.084, 4.381], [9.805, 0.652, 10.005], [8.933, 9.186, 8.521], [10.511, 3.239, 5.242], [0.385, 8.923, 4.183], [1.26, 6.451, 3.291], [1.926, 7.782, 6.316], [1.199, 3.994, 3.046], [6.144, 2.288, 10.387], [6.982, 6.639, 1.073], [5.411, 6.761, 5.563], [2.918, 4.268, 6.851], [2.314, 5.193, 1.557], [8.889, 4.5, 7.807], [3.99, 8.607, 6.694], [4.232, 0.26, 9.226], [9.053, 5.065, 4.934], [0.467, 7.281, 8.298], [6.886, 8.495, 7.359], [2.846, 2.806, 4.93]]}}, "run_times": ["melt and quench on the learned potential PET-MAD-S 1.6 (with VASP's single points, to correct its pressure), 6 runs (101 to 103 atoms): 6,240 to 7,419 s each on 4 vCPUs (AMD EPYC).", "r²SCAN+rVV10 relaxation in VASP, 6 runs (101 to 103 atoms): 210 to 374 s each on 16 vCPUs (AMD EPYC, Intel Xeon).", "r²SCAN response to a field in VASP, 4 runs (101 to 103 atoms): 415 to 1,169 s each on 16 vCPUs (AMD EPYC, Intel Xeon).", "r²SCAN+rVV10 force constants in VASP, 4 runs (101 to 103 atoms): 338 to 558 s each on 16 vCPUs (AMD EPYC, Intel Xeon).", "r²SCAN+rVV10 elastic constants in VASP, 6 runs (101 to 103 atoms): 557 to 773 s each on 16 vCPUs (AMD EPYC, Intel Xeon).", "HSE06 levels in VASP, 4 runs (101 to 103 atoms): 90 to 123 s each on 16 vCPUs (AMD EPYC, Intel Xeon).", "r²SCAN optical spectrum in VASP, 4 runs (101 to 103 atoms): 359 to 457 s each on 16 vCPUs (AMD EPYC, Intel Xeon)."]}